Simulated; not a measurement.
{"title": "A matched pair for the selective deposition of HfO₂: Hf(MeCp)₂Me(OMe), with no inhibitor, on NiSi(010) and on SiO₂", "precursor": "Hf(MeCp)₂Me(OMe) [methoxo(methyl)bis(methylcyclopentadienyl)hafnium]", "series": ["Selective deposition: Hf(MeCp)₂Me(OMe) [methoxo(methyl)bis(methylcyclopentadienyl)hafnium], with no inhibitor, on two surfaces. The first is each member in turn, and the second is amorphous SiO₂ with 4.1 OH per nm²", "Selective deposition: each precursor, with no inhibitor, on two surfaces. The first is bare NiSi(010), in the setting Pnma, whose b is the shortest axis, and the second is amorphous SiO₂ with 4.1 OH per nm²"], "method": "Plane-wave PAW DFT, on periodic slabs. Learned potentials quenched any glass and proposed the poses and paths, and r²SCAN+rVV10 refined the lowest, so it gives the structures, bond lengths and charges. The other functionals' energies are single points on those structures, with hybrids only where the slab has a gap. A lower pose or path may exist, and only a few sorts of first reaction were searched.", "known_errors": "Such calculations failed our test of whether they predict a measured selectivity. A kinetic rule, which we fixed beforehand, turned their energies into a call of growth on one surface, on the other, or with no selectivity. It was right for 22 of 50 published cases (44%), where always saying “no selectivity” is right for 25. Of the 25 selective cases it got 6 and had 3 backwards, and it called 9 of the other 25 selective. Where all the functionals agreed it was right for 19 of 38. On 24 further cases it got 11, as does that same guess. This tests the slabs, the energies and that rule together, and says nothing of any one energy's accuracy. The simpler comparisons of rates that are given here weren't tested themselves, and neither they nor the methods' agreement should be read as a forecast of whether or where a film grows. Each surface is one small, ideal patch, which is taken to stay as it is. A rate is that of the most reactive site that was found, however scarce, so a face with few such sites can seem as reactive as one with many. Steps, grain boundaries, dirt, later reactions, the precursor's decomposition in the gas and the growth of nuclei are left out, so a ratio of first steps' rates isn't a film's selectivity. This method's transition states missed our check against measurements: r²SCAN+rVV10 put 18 of 19, mostly of small molecules on silicon and metals, lower against the gas than experiments do, and was off by 0.38 eV on average (76% of their mean size, or 3.7 decades in a rate at 250 °C), and rev-vdW-DF2 by 0.30 eV (59%). A second check judged r²SCAN+rVV10's mean errors by pass marks that we fixed beforehand. Its measurements are mostly of small molecules, and its desorptions mostly of weakly bound ones, near 200 K. The 55 free-energy barriers to desorption from metals were 22% off, mostly too high, which passes, but is no better than guessing one value for all (rev-vdW-DF2 was 30% off, mostly too low, and misses). Without Au and Ag r²SCAN+rVV10's error is 32%, which would miss. The 31 on bare oxides and graphite were 18% off, which passes (rev-vdW-DF2 was 29% off, and misses). The 20 prefactors of desorption were 1.5 decades off, mostly too high, which only just passes, but is no better than guessing one value for all. The 16 free-energy barriers to a first reaction on metals were 26% off, mostly too low, which misses (rev-vdW-DF2 was 26% off, mostly too low, and misses). The 14 free-energy barriers to a layer's decomposition on metals were 51% off, mostly too high, which misses, and is no better than guessing one value for all (rev-vdW-DF2 was 50% off, and misses). The worst was four times too high, in a perfect layer that left its fragments no free site, and 3 more layers gave no value. The 10 chances that a precursor reacts at a collision were 4.2 decades off, too high in 8, which misses, and is no better than guessing one value for all (rev-vdW-DF2 was 4.0 decades off, too high in 8, and misses). About half of those references are our estimates from the dose that saturates a face, whereas the calculation is for its best site. The 12 chances that H₂ or CH₄ reacts at a collision with a metal were 1.6 decades off, too high in 12, which passes (rev-vdW-DF2 was 1.0 decades off, too high in 10, and passes). The 43 full layers' densities were 27% off, which misses. On metals the outcome was right for 42 of 43 molecules that react on heating, and 18 of 27 that leave whole, which misses. Another 5 of its slowest cases hadn't ended. No rate was checked for a precursor of Mo, Ru or Hf, on a native oxide, or for any precursor on a layer. The NiSi(010) slab isn't in its lowest form. The values here count from the slab as it was prepared, unless they say otherwise. We didn't test whether a state has taken a lower form. The SiO₂ slab isn't in its lowest form. The values here count from the slab as it was prepared, unless they say otherwise.", "definitions": "Energies are electronic ones, in eV, with no zero-point term. A binding energy, a top and a reaction energy count from the surface and the molecule apart, and are negative where they lie lower. A reaction's top is its highest saddle, or what stands in for one, and its products may lie higher still. Its barrier is that top above the whole molecule's bound state, as it's given. No barrier was searched between that state and the gas or a path's start, so the desorption barrier is taken as the binding's size. A reaction's values are those of the site where its path was followed, and its product may lie lower at another. A table of the fastest reaction's rates takes each method's own fastest at each temperature. A star marks what is bound to the surface, and ·H a molecule or ligand that has taken up a hydrogen.", "rates": {"about": "Rates are by transition-state theory, from each named method's energies on r²SCAN+rVV10's structures, with a value for each temperature. The spread is the range of the methods' logarithms. rev-vdW-DF2 and optB88-vdW are close kin, so their agreement shows little. Gases are ideal, with their translation, rigid rotation, symmetry number and spin. Calculated vibrations are r²SCAN+rVV10's harmonic ones, of the whole molecule and of the surface's light atoms that it engages. A small imaginary one counts as real, and any under 50 cm⁻¹ is raised to that. Estimated vibrations come from a rule of ours, which turns a gas's rigid motions into soft vibrations and is fitted to calculated ones, so their prefactors are only typical ones. On 919 calculated states, most of them outside that fit, it misses the free energy's thermal part by 12% on average (about 13-fold in a rate at 280 °C), and by far more with bulky ligands, so it's shifted to match a like calculated state where there is one. Every site is taken to cover 0.2 nm², to match the calculated one, to ignore its neighbours and to trap each molecule that strikes it while it's empty. Desorption follows from that by detailed balance. “At once” marks a constant over kT/h, about 10¹³ s⁻¹, where this theory fails and no spread is given. A reaction's rate is how fast an unreacted site is converted for good, if that were its only reaction. A product can fall back until its by-product leaves, or until a further step uses it up, which is assumed to take a second. Only the time that a site spends unreacted is counted, so a rate can exceed that step's. An H atom that splits off an arriving molecule on a metal is assumed not to return. The rate includes the wait for a molecule, so it can't exceed the collisions, and methods that all reach that limit may still differ on the barrier. Tunnelling, other conformers and a weakly bound molecule's free gliding are left out, so the spread isn't the whole error. These are single steps on an ideal face, and not rates of growth.", "celsius": [150, 250, 350], "pressures_Pa": {"precursor": 10}}, "surfaces": {"NiSi(010)": {"is": "bare NiSi(010), in the setting Pnma, whose b is the shortest axis", "note": "This five-layer slab takes a (1×2) distortion of up to 0.5 Å, which is calculated and not a measured one, and an adsorbate can change it.", "work_function_eV": {"r²SCAN+rVV10": 4.8}}, "SiO₂": {"is": "amorphous SiO₂ with 4.1 OH per nm²", "note": "This is one patch of 1.5 nm² of one glass, whose sites differ from each other and from other patches'. It has strained small rings, and hollows about 5 Å deep.", "its_form_here": "These are the values of another form of the surface, 0.02 eV below the prepared one in r²SCAN+rVV10, to which it relaxed once a molecule was taken off.", "slab's_band_edges_from_the_vacuum_eV": {"r²SCAN+rVV10": {"highest_filled": -7.93, "lowest_empty": -1.73}, "HSE06-D3(BJ)": {"highest_filled": -8.87, "lowest_empty": -1.54}}}}, "precursor_on_the_clean_surfaces": {"NiSi(010)": {"cell": "2.26 nm², 160 atoms before the gas, 2×2 k-points and 540 eV", "doubts": ["Some of these results are doubtful; see the notes after them."], "whole_molecule": {"held_by": "1 bond between its C and the face's Si and 1 bond between its O and the face's Si", "shortest_distances_Å": {"its C to the face's Si": 1.95, "its O to the face's Si": 1.84}, "its_most_stretched_bond": "Hf–O, by 13%", "bader_charge_of_the_bound_molecule_e": -0.48, "binding_energy_eV": {"r²SCAN+rVV10": -1.81, "rev-vdW-DF2": -1.41, "optB88-vdW": -1.5, "spread": "0.40 eV (22%)"}, "vibrations": "calculated", "desorption": {"log10_prefactor_per_second_at_250_C": 21.4, "log10_rate_constant_per_second": {"r²SCAN+rVV10": [0.7, 4.7, 7.4], "rev-vdW-DF2": [5.5, 8.6, 10.6], "optB88-vdW": [4.4, 7.7, 9.9], "spread": [4.8, 3.9, 3.2]}}}, "fastest_reaction_by_r²SCAN+rVV10_at_250_C": {"equation": "Hf(MeCp)₂Me(OMe) → HfC₁₃H₁₇O* + CH₃*", "doubts": ["Some of these results are doubtful; see the notes after them."], "sort": "a reaction in which its Hf–C bond parts", "lengths_at_its_top_Å": {"Hf–C, parting": 2.4, "C–Si, forming": 2.33, "O–Si, forming": 1.78}, "bader_charge_of_the_gas's_atoms_at_its_end_e": -0.5, "barrier_eV": {"r²SCAN+rVV10": 0.49, "rev-vdW-DF2": 0.41, "optB88-vdW": 0.44, "spread": "0.08 eV (16%)"}, "reaction_energy_eV": {"r²SCAN+rVV10": -2.69, "rev-vdW-DF2": -2.17, "optB88-vdW": -2.27, "spread": "0.52 eV (19%)"}, "vibrations": "calculated and estimated", "log10_prefactor_per_second_at_250_C": 13.4, "notes_on_the_results": {"doubts": ["Its reaction energy is that of a lower form of the product, to which no way was calculated."]}}, "log10_rate_of_the_fastest_reaction_per_site_per_second": {"r²SCAN+rVV10": [4.1, 4.1, 4.0], "rev-vdW-DF2": [4.1, 3.5, 2.5], "optB88-vdW": [4.1, 3.9, 2.7], "spread": [0.0, 0.6, 1.5]}, "other_reactions": [{"equation": "Hf(MeCp)₂Me(OMe) → Hf(MeCp)₂(OMe)* + Me*", "doubts": ["Some of these results are doubtful; see the notes after them."], "r²SCAN+rVV10": {"reaction_energy_eV": -2.52}, "notes_on_the_results": {"doubts": ["Its saddle is very loose, or another motion's."]}}, {"equation": "Hf(MeCp)₂Me(OMe) → C₁₄H₁₉HfO* + H*, by C–H scission", "doubts": ["Some of these results are doubtful; see the notes after them."], "r²SCAN+rVV10": {"reaction_energy_eV": -2.04}, "notes_on_the_results": {"doubts": ["Its reaction energy is that of a lower form of the product, to which no way was calculated."]}}, {"equation": "Hf(MeCp)₂Me(OMe) → Hf(MeCp)₂Me* + OMe*", "doubts": ["Some of these results are doubtful; see the notes after them."], "r²SCAN+rVV10": {"reaction_energy_eV": -2.12}, "notes_on_the_results": {"doubts": ["Its saddle is DFT's version of a proposed path's top, and wasn't joined to the reactants and the product, so a higher one may lie on the way."]}}], "notes_on_the_results": {"doubts": ["The single point of the bound molecule has a force of 0.24 eV/Å, where the run that made its structure had 0.02. That run had no spin, and the single point has moments."]}}, "SiO₂": {"cell": "1.45 nm², 101 atoms before the gas, 1×1 k-points and 540 eV", "whole_molecule": {"held_by": "1 hydrogen bond between its O and the face's H", "shortest_distances_Å": {"its O to the face's H": 1.56}, "its_most_stretched_bond": "Hf–O, by 4%", "bader_charge_of_the_bound_molecule_e": 0.09, "binding_energy_eV": {"r²SCAN+rVV10": -1.55, "rev-vdW-DF2": -1.45, "optB88-vdW": -1.84, "HSE06-D3(BJ)": -1.7, "ωB97M-V": -1.61, "spread": "0.39 eV (25%)"}, "vibrations": "calculated", "desorption": {"log10_prefactor_per_second_at_250_C": 20.0, "log10_rate_constant_per_second": {"r²SCAN+rVV10": [2.6, 6.0, 8.2], "rev-vdW-DF2": [3.8, 6.9, 9.0], "optB88-vdW": [-0.9, 3.1, 5.8], "HSE06-D3(BJ)": [0.8, 4.5, 6.9], "ωB97M-V": [1.9, 5.4, 7.7], "spread": [4.7, 3.8, 3.2]}}}, "fastest_reaction_by_r²SCAN+rVV10_at_250_C": {"equation": "O–H* + Hf(MeCp)₂Me(OMe) → O–Hf(MeCp)₂(OMe)* + CH₄", "doubts": ["Some of these results are doubtful; see the notes after them."], "sort": "exchange of its Me with the face's O–H", "lengths_at_its_top_Å": {"O–H, parting": 1.29, "Hf–C, parting": 2.41, "H–C, forming": 1.38, "Hf–O, forming": 3.57}, "barrier_eV": {"r²SCAN+rVV10": 0.81, "rev-vdW-DF2": 0.73, "optB88-vdW": 0.78, "HSE06-D3(BJ)": 0.91, "ωB97M-V": 1.0, "spread": "0.27 eV (33%)"}, "reaction_energy_with_the_by_product_in_the_gas_eV": {"r²SCAN+rVV10": -2.88, "rev-vdW-DF2": -2.74, "optB88-vdW": -3.15, "HSE06-D3(BJ)": -2.94, "ωB97M-V": -2.95, "spread": "0.41 eV (14%)"}, "desorption_barrier_of_the_by_product_eV": "The products lie under 0.1 eV higher apart than where the path ended, which may be a strained state.", "vibrations": "calculated and estimated", "log10_prefactor_per_second_at_250_C": 12.4, "notes_on_the_results": {"doubts": ["Another proposed path, which might be lower, came to nothing in DFT."]}}, "log10_rate_of_the_fastest_reaction_per_site_per_second": {"r²SCAN+rVV10": [3.4, 3.3, 2.2], "rev-vdW-DF2": [3.9, 3.1, 2.1], "optB88-vdW": [3.7, 4.1, 4.0], "HSE06-D3(BJ)": [2.4, 3.6, 2.7], "ωB97M-V": [2.5, 2.9, 1.7], "spread": [1.5, 1.2, 2.3]}, "other_reactions": [{"equation": "O–H* + Hf(MeCp)₂Me(OMe) → O–Hf(MeCp)₂Me* + MeOH", "r²SCAN+rVV10": {"reaction_energy_with_the_by_product_in_the_gas_eV": -1.07}}]}}, "comparison": {"about": "These are calculated steps on ideal slabs, and no forecast of whether or where a film grows, even where the methods agree. A rule that we built on such steps called 22 of 50 published cases of selective deposition rightly (44%), where always saying “no selectivity” gets 25. What follows comes from the same states as the rates above. The precursor's uptake is how often an empty site gains it for at least a second. Where the bound molecule stays that long, every collision is assumed to count, less any that a calculated saddle before that state turns back. Otherwise it's the collisions times the chance of its likeliest reaction that leaves its central atom there. It has a range where a product can fall back or carry that atom off, or where the whole molecule, if it ignored its neighbours, would fill most sites but leaves within a second, as the further step that uses that state up takes a second or no time. Where r²SCAN+rVV10 has a by-product leave within that second, its calculated exit is the further step, and gives no range.", "log10_of_the_precursor's_uptake_on_NiSi(010)_over_that_on_SiO₂": {"r²SCAN+rVV10": [0.1, 0.8, 1.8], "rev-vdW-DF2": [0.1, 0.4, "0.4 to 1.9"], "optB88-vdW": [0.0, -0.1, "-1.3 to 0.1"], "spread": [0.1, 0.9, 3.1]}, "at_250_C": "By r²SCAN+rVV10, on NiSi(010) the precursor is taken up by reacting (Hf(MeCp)₂Me(OMe) → HfC₁₃H₁₇O* + CH₃*), at about 10^4 s⁻¹. On SiO₂ the precursor is taken up by reacting (O–H* + Hf(MeCp)₂Me(OMe) → O–Hf(MeCp)₂(OMe)* + CH₄), at about 10^3 s⁻¹. Its calculated uptake is within tenfold on the two by all 3 methods. It's over 1 s⁻¹ on both by all 3 methods."}, "run_times": {"about": "Measured hours of all the calculations that this pair draws on, most of which other records share. A card is a GPU.", "programs": ["dft", "dft", "PET-MAD-S 1.6.0", "simple-dftd3 1.7"], "r²SCAN+rVV10": {"core_hours": 2168.84}, "rev-vdW-DF2": {"core_hours": 65.19}, "optB88-vdW": {"core_hours": 44.5}, "HSE06-D3(BJ)": {"core_hours": 0.08, "card_hours": 0.05}, "ωB97M-V": {"core_hours": 0.22, "card_hours": 0.12}, "searches, and other runs": {"core_hours": 252.6, "card_hours": 0.1}}}